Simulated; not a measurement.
{"formula": "Sb2Te2Se", "space_group": "R3m", "property": "a calculation that gave no result", "of": {"calculation": "a switching path"}, "method": {"name": "a switching path, for the crystal as relaxed in r²SCAN+rVV10", "program": "The DFT code for the ground state"}, "notes": ["The remaining notes are on the crystal's structure and ground state.", "The ground state's two gaps alone don't show whether spin–orbit coupling has inverted the bands.", "Without spin–orbit coupling, a narrow gap in r²SCAN+rVV10 of a compound of Sb, Te, Hg or Tl can be too wide as well as too narrow.", "With spin–orbit coupling a gap in r²SCAN+rVV10 is usually too narrow, unless the bands are inverted, so it needn't be nearer the real one than the gap without."], "structure": {"cell": {"a": 4.202, "c": 30.187}, "sites": [["Sb", "3a", 0, 0, 0], ["Sb", "3a", 0, 0, 0.1995], ["Te", "3a", 0, 0, 0.3906], ["Te", "3a", 0, 0, 0.5986], ["Se", "3a", 0, 0, 0.8178]], "relaxed_in": "r²SCAN+rVV10", "starting_structure": "a calculated one from the Alexandria database"}, "ground_state": {"method": "r²SCAN+rVV10", "program": "dft", "energy_above_hull_meV_per_atom": 30, "magnetic_order": "none"}, "notes_on_the_results": {"notes": ["The polarisation would be the change from a reference, a non-polar structure halfway to the reversed crystal, and each one that DFT was given couldn't be relaxed, or changed too far as it relaxed. The search found only far references, which take a large shear, or a shift of over 1.2 Å for some atom or 0.56 Å as a root mean square. A real crystal may well not switch by so long a route.", "The remaining notes are on the crystal's structure and ground state.", "The crystal lies 30 meV per atom above another structure of this formula, a measured one (COD 9007591) in space group R-3m."]}, "run_times": {"this_calculation": ["The learned potential PET-OMat, screening of polarisation-switching paths (5 atoms, 2 paths): 7 s on 4 vCPUs (Intel Xeon).", "r²SCAN+rVV10 relaxation, 6 runs (5 atoms): from 20 s (280 k-points, 8 steps) to 34 s (648 k-points, 7 steps) on 16 vCPUs (AMD EPYC), summing to 2.8 min.", "r²SCAN+rVV10 single point (5 atoms, 648 k-points): 13 s on 16 vCPUs (AMD EPYC).", "Together these used 48 vCPU-minutes."]}}